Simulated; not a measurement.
{"formula": "Ca2VO3(AsO4)", "space_group": "Cm", "property": "Seebeck coefficient against doping and temperature", "of": {"carriers": "holes"}, "method": {"name": "Boltzmann equation at a constant relaxation time, on HSE06's bands with spin–orbit coupling, as our own script fitted them to its levels and r²SCAN's", "program": "The DFT code and BoltzTraP2 26.3.1", "known_error": "In our only tests with gaps over 1 eV in r²SCAN, on three oxides and TiCoSb, whose gaps reach 2.2 eV, it fell short of all 14 measured coefficients, typically by a third."}, "notes": ["BoltzTraP2 interpolated the bands from 108 k-points that symmetry leaves distinct, and misses further points near the edges by about 2 meV.", "Each mass is that of one parabolic band with as many holes and the same conductivity or Seebeck coefficient.", "The values without an axis are for grains of all orientations side by side. In so low a symmetry the axes are the conductivity's principal ones, which are found anew at each doping and temperature.", "While one sign of carrier conducts, the coefficient depends on how the relaxation time changes with energy, and not on its length. The second set of values has scattering in proportion to the density of states, which in doped crystals missed measurements by more, nearly always falling short, and sometimes had the wrong sign.", "Doping only moves the Fermi level in the static crystal's bands, which is crude at 10²¹ per cm³. Phonon drag and polarons are left out, and whether the crystal can be so doped or so heated isn't calculated.", "The remaining notes are on the crystal's structure and ground state.", "In our tests on thirteen oxides of pentavalent V, the gap in r²SCAN was from 13% narrower than the measured one to 30% wider, and more often wider."], "caution": "Some of these results are doubtful; see the notes after them.", "structure": {"cell": {"a": 7.16, "b": 9.282, "c": 4.926, "beta": 101.98}, "sites": [["Ca", "4b", 0, 0.1941, 0], ["V", "2a", 0.281, 0, 0.5876], ["As", "2a", 0.731, 0, 0.408], ["O", "2a", 0.1169, 0, 0.2874], ["O", "2a", 0.5083, 0, 0.4936], ["O", "2a", 0.8846, 0, 0.713], ["O", "4b", 0.2392, 0.3496, 0.2229], ["O", "4b", 0.2633, 0.1491, 0.777]], "relaxed_in": "r²SCAN", "starting_structure": "a calculated one from the Open Quantum Materials Database"}, "values": {"net_doping_per_cm3": [1e+18, 1e+19, 1e+20, 1e+21], "seebeck_coefficient_microvolt_per_K": {"300 K": [676, 478, 286, 131], "600 K": [799, 600, 403, 216], "900 K": [854, 656, 458, 263]}, "seebeck_coefficient_with_scattering_by_density_of_states_microvolt_per_K": {"300 K": [595, 397, 203, 30], "600 K": [708, 509, 312, 123], "900 K": [776, 577, 380, 186]}, "seebeck_coefficient_by_axis_microvolt_per_K": {"best conducting": {"300 K": [660, 463, 269, 108], "600 K": [796, 598, 400, 214], "900 K": [852, 653, 455, 261]}, "second": {"300 K": [676, 478, 285, 125], "600 K": [774, 575, 378, 190], "900 K": [831, 633, 435, 240]}, "third": {"300 K": [734, 537, 349, 207], "600 K": [852, 654, 456, 262], "900 K": [891, 693, 494, 297]}}, "conductivity_over_relaxation_time_1e18_per_ohm_m_s": {"300 K": [0.0077, 0.077, 0.74, 5.6], "600 K": [0.004, 0.04, 0.39, 3.4], "900 K": [0.0026, 0.026, 0.26, 2.4]}, "conductivity_over_relaxation_time_by_axis_1e18_per_ohm_m_s": {"best conducting": {"300 K": [0.011, 0.11, 1.0, 7.1], "600 K": [0.0048, 0.048, 0.47, 4.1], "900 K": [0.0031, 0.031, 0.31, 2.9]}, "second": {"300 K": [0.0095, 0.095, 0.92, 7.0], "600 K": [0.0047, 0.047, 0.46, 3.8], "900 K": [0.0027, 0.027, 0.27, 2.4]}, "third": {"300 K": [0.0028, 0.028, 0.28, 2.8], "600 K": [0.0024, 0.024, 0.24, 2.4], "900 K": [0.0019, 0.019, 0.19, 1.9]}}, "fermi_level_below_the_valence_band_top_eV": {"300 K": [-0.14, -0.08, -0.02, 0.06], "600 K": [-0.36, -0.24, -0.12, 0.0], "900 K": [-0.61, -0.43, -0.25, -0.07]}, "conductivity_mass_in_electron_masses": {"300 K": [3.7, 3.7, 3.8, 5.0], "600 K": [7.1, 7.1, 7.2, 8.2], "900 K": [11, 11, 11, 12]}, "seebeck_mass_in_electron_masses": {"300 K": [4.1, 4.1, 4.2, 5.1], "600 K": [5.3, 5.3, 5.3, 5.5], "900 K": [5.4, 5.5, 5.5, 5.4]}, "highest_power_factor_over_relaxation_time_1e10_W_per_m_K2_s": {"300 K": 9.7, "600 K": 16, "900 K": 17}, "doping_at_that_power_factor_per_cm3": {"300 K": 9e+20, "600 K": 1e+21, "900 K": 1e+21}, "seebeck_coefficient_at_that_power_factor_microvolt_per_K": {"300 K": 137, "600 K": 216, "900 K": 263}, "gap_of_these_bands_eV": 5.27}, "ground_state": {"method": "r²SCAN", "program": "dft", "energy_above_hull_meV_per_atom": 0, "magnetic_order": "none"}, "notes_on_the_results": {"notes": ["The bands are r²SCAN's, corrected by a fit to HSE06's own levels at 56 k-points. Near the edges the fit misses a point that is left out of it by about 4 meV, on average.", "The bands have a gap of 5.27 eV, against a gap of 3.98 eV in r²SCAN with spin–orbit coupling.", "Within 0.3 eV of their top, the valence bands have maxima at the zone-boundary point k = (0, 0, 0.5) (one valley), at Γ (one valley, 0.09 eV lower), at a point near k = (0.17, 0, 0.27) (2 valleys, 0.15 eV lower), at the zone-boundary point k = (0, 1, 0.5) (one valley, 0.23 eV lower) and further off at other points. Here k is in the reciprocal axes of the conventional cell. Valleys with a barrier of under 15 meV between them count as one.", "The highest power factor is sought among the dopings of 10¹⁷ to 10²¹ per cm³ that give the coefficient the carriers' own sign, and leave the Fermi level within 0.5 eV of the gap. At 600 and 900 K it is still rising at one of those limits."]}, "run_times": {"this_property": ["r²SCAN+SOC single point with band energies, 4 runs (11 atoms, 60 k-points): from 10 s (bands at 11 k-points) to 26 s (bands at 84 k-points) on 16 vCPUs (AMD EPYC), summing to 79 s.", "Gaussian-process model of a hybrid's correction to the bands, 3 runs: 1 to 2 s each on 4 vCPUs (AMD EPYC), summing to 5 s.", "HSE06+SOC single point with band energies, 2 runs (11 atoms, 24 k-points, light settings): 1.9 min (bands at 25 k-points) and 2.0 min (bands at 20 k-points) on 16 vCPUs (AMD EPYC).", "BoltzTraP2, band interpolation and Boltzmann transport (11 atoms, 20 bands, 108 irreducible k-points): 8 s on 4 vCPUs (AMD EPYC).", "BoltzTraP2, band interpolation and search for valleys (11 atoms, 20 bands, 108 irreducible k-points): 2 s on 4 vCPUs (AMD EPYC).", "Together these used 83 vCPU-minutes."]}}